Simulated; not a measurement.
{"formula": "Ba2IrTaO6", "space_group": "Fm-3m", "property": "dielectric response", "method": {"name": "r²SCAN perturbation theory, at 0 K", "program": "dft", "known_error": "In our tests against measurements, in r²SCAN, electronic permittivities over 5, in transition metals' compounds, were typically 16% too high (12 crystals), and static ones under 20 in those compounds were 13% off (10, mostly measured at room temperature)."}, "notes": ["The indices and the reflectance, at normal incidence, hold well below the gap and above the vibrations, and the polarisability is by Clausius and Mossotti's relation.", "Tensors have x along a and y in the plane of a and b, and a Born tensor is that of the atom at its site's listed position, with a row for each direction of the field.", "The listed frequencies are harmonic, at Γ and transverse, with each degenerate set given once. Stability away from Γ wasn't calculated.", "The values leave out spin–orbit coupling.", "The remaining notes are on the crystal's structure and ground state.", "In our tests on compounds of Rh, Ir, Pd, Pt or Au with oxygen or a halogen, the gap in r²SCAN was typically 30 to 50% narrower than HSE06's, which may itself be too wide.", "With spin–orbit coupling a gap in r²SCAN is usually too narrow, so it needn't be nearer the real one than the gap without."], "caution": "Some of these results are doubtful; see the notes after them.", "values": {"static_permittivity": 19.1, "electronic_permittivity": 5.99, "ionic_permittivity": 13.1, "refractive_index": 2.45, "principal_refractive_indices": [2.447, 2.447, 2.447], "birefringence": 0.0, "reflectance_below_the_gap": 0.176, "electronic_polarisability_Å3_per_formula_unit": 19.9, "static_permittivity_tensor": [[19.1, 0, 0], [0, 19.1, 0], [0, 0, 19.1]], "electronic_permittivity_tensor": [[5.99, 0, 0], [0, 5.99, 0], [0, 0, 5.99]], "born_charges_e": [{"site": "Ba", "mean": 2.91}, {"site": "Ir", "mean": 2.11}, {"site": "Ta", "mean": 8.3}, {"site": "O", "mean": -2.7, "tensor": [[-4.91, 0, 0], [0, -1.6, 0], [0, 0, -1.6]]}], "infrared_active_frequencies_cm-1": [126, 219, 342, 550], "permittivity_that_each_adds": [4.44, 1.42, 4.27, 2.97], "other_optical_frequencies_cm-1": [123, 150, 316, 380, 711, 807], "highest_polar_longitudinal_frequency_cm-1": 712}, "structure": {"cell": {"a": 8.116}, "sites": [["Ba", "8c", 0.25, 0.25, 0.25], ["Ir", "4a", 0, 0, 0], ["Ta", "4b", 0.5, 0.5, 0.5], ["O", "24e", 0.255, 0, 0]], "relaxed_in": "r²SCAN", "starting_structure": "a calculated one from the Alexandria database"}, "ground_state": {"method": "r²SCAN", "program": "dft", "energy_above_hull_meV_per_atom": 16, "magnetic_order": "none"}, "notes_on_the_results": {"notes": ["The k-mesh may be coarse for the vibrations. It wasn't refined further, since a small error in their forces would change the static permittivity by under 4%.", "Of the 13.1 that the ions add to the mean permittivity, 4.44 comes from the vibration at 126 cm⁻¹ (kinetic energy 62% Ba and 23% Ir), 4.27 from that at 342 cm⁻¹ (84% O and 10% Ir) and 2.97 from that at 550 cm⁻¹ (96% O). The polar vibrations' mean frequency, weighted by what each adds and taken over inverse squares, is 192 cm⁻¹.", "The lowest optical vibration's kinetic energy is 100% Ba, and the highest one's 100% O.", "The structure's symmetry forbids piezoelectricity."]}, "run_times": {"this_property": ["r²SCAN DFPT Γ-point phonons, permittivity and Born charges with their ground state (10 atoms, 5×5×5 k-mesh, further k-points of its own for the field's response): 23 s on 16 vCPUs (AMD EPYC)."]}}